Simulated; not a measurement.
{"formula": "Sc3Al5O12", "space_group": "Ia-3d", "property": "phonon spectrum", "method": {"name": "harmonic phonons by finite displacements in r²SCAN", "program": "The DFT code for the forces and phonopy 4.13 for the interpolation, with our own scripts for the force constants and sums", "known_error": "In our tests of r²SCAN on insulators without moments, the highest optical frequency at Γ, without any longitudinal shift, was typically 1.3% from the measured one (91 crystals) and the entropy at 298 K 1.2% (62), with nine in ten within about 6 and 4%, but one soft polar mode was 30% too low."}, "notes": ["The force constants are from frozen waves at 2 distinct wavevectors, on a superlattice that is at least 11 Å across.", "The LO–TO splitting is from Born charges and ε∞ found by perturbation theory with r²SCAN.", "The sums over the modes are given whether or not the crystal survives to each temperature, and leave out anharmonicity and thermal expansion.", "An instability between the calculated wavevectors could be missed, as could a weak one to a uniform strain.", "The Debye temperature is that of a Debye spectrum with the same mean frequency, and can lie far from the usual one, which rests on the sound waves.", "The dispersion's lines are in the reciprocal axes of the conventional cell, and run from Γ up to the wave that doubles the primitive cell. A point with * is interpolated, which is least sure for the lowest branches, and can make a real mode imaginary. At ζ = 0 the longitudinal modes have their shift for that direction. Only the lowest and the highest modes are listed, and … stands for the rest.", "The remaining notes are on the crystal's structure and ground state.", "The gap in r²SCAN is typically 20 to 30% too narrow, by our tests."], "values": {"has_imaginary_modes": false, "highest_frequency_cm-1": 927, "optical_frequencies_at_gamma_cm-1": [134, 134, 134, 142, 142, 142, 149, 149, 149, 154, 154, 154, 162, 167, 167, 167, 173, 173, 173, 181, 181, 181, 185, 185, 185, 190, 190, 205, 205, 205, 211, 211, 211, 215, 215, 215, 216, 216, 216, 225, 230, 230, 245, 245, 245, 266, 266, 266, 268, 268, 268, 281, 281, 281, 283, 283, 283, 284, 284, 285, 285, 285, 286, 287, 287, 287, 300, 300, 300, 300, 300, 310, 316, 316, 316, 317, 317, 317, 329, 344, 344, 345, 345, 345, 346, 346, 346, 346, 349, 349, 349, 350, 352, 352, 353, 353, 353, 356, 356, 364, 364, 364, 366, 366, 366, 375, 375, 375, 378, 378, 378, 383, 383, 389, 389, 389, 404, 414, 414, 414, 424, 424, 424, 433, 442, 442, 442, 443, 443, 443, 443, 443, 443, 444, 444, 445, 455, 455, 455, 465, 465, 467, 467, 467, 476, 476, 476, 487, 493, 493, 493, 502, 502, 502, 517, 518, 518, 518, 524, 524, 537, 537, 539, 539, 539, 552, 552, 552, 553, 553, 562, 562, 562, 570, 594, 594, 594, 600, 600, 600, 608, 608, 608, 610, 610, 610, 620, 620, 687, 738, 738, 738, 746, 746, 746, 752, 752, 752, 752, 752, 752, 753, 753, 773, 773, 773, 781, 781, 781, 783, 783, 783, 795, 795, 795, 799, 799, 813, 817, 817, 822, 822, 833, 841, 841, 841, 841, 841, 841, 853, 853, 853, 901, 913, 913, 913, 927], "frequencies_at_zone_boundary_cm-1": {"H": [133, 133, 133, 133, 133, 133, 133, 133, 135, 135, 135, 135, 143, 143, 162, 162, 162, 162, 167, 167, 167, 167, 167, 167, 184, 184, 184, 184, 210, 210, 210, 210, 210, 210, 221, 221, 221, 221, 221, 221, 242, 242, 242, 242, 242, 242, 255, 255, 257, 257, 257, 257, 269, 269, 269, 269, 269, 269, 283, 283, 283, 283, 283, 283, 289, 289, 292, 292, 292, 292, 292, 292, 314, 314, 314, 314, 314, 314, 318, 318, 318, 318, 321, 321, 321, 321, 321, 321, 336, 336, 342, 342, 342, 342, 342, 342, 362, 362, 370, 370, 370, 370, 370, 370, 382, 382, 382, 382, 383, 383, 383, 383, 383, 383, 404, 404, 404, 404, 407, 407, 407, 407, 407, 407, 423, 423, 423, 423, 423, 423, 437, 437, 447, 447, 447, 447, 447, 447, 458, 458, 458, 458, 458, 458, 488, 488, 489, 489, 489, 489, 489, 489, 490, 490, 490, 490, 504, 504, 504, 504, 504, 504, 541, 541, 541, 541, 541, 541, 569, 569, 569, 569, 575, 575, 575, 575, 575, 575, 595, 595, 595, 595, 595, 595, 601, 601, 627, 627, 627, 627, 627, 627, 737, 737, 737, 737, 755, 755, 755, 755, 756, 756, 756, 756, 756, 756, 775, 775, 775, 775, 775, 775, 791, 791, 791, 791, 791, 791, 805, 805, 805, 805, 805, 805, 829, 829, 859, 859, 859, 859, 859, 859, 866, 866, 903, 903, 903, 903, 903, 903]}, "dispersion_cm-1": {"(ζ, 0, 0)": {"ζ = 0": [0, 0, 0, 134, 134, 134, 142, 142, 149, 149, 149, 153, 154, 154, 154, 162, 167, 167, 167, 173, 173, 173, 181, 181, 185, 185, 185, 190, 190, 204, 205, 205, 205, "…", 853, 853, 901, 904, 913, 913, 913, 927], "ζ = 1/2*": [76, 76, 121, 125, 134, 134, 136, 144, 145, 145, 151, 151, 155, 155, 160, 160, 160, 166, 166, 168, 169, 172, "…", 901, 904, 909, 909, 909, 916], "ζ = 1": [133, 133, 133, 133, 133, 133, 133, 133, 135, 135, 135, 135, 143, 143, 162, 162, 162, 162, 167, 167, 167, 167, 167, 167, 184, 184, 184, 184, 210, 210, 210, 210, 210, 210, 221, 221, 221, 221, 221, 221, 242, 242, 242, 242, 242, 242, 255, 255, 257, 257, 257, 257, 269, 269, 269, 269, 269, 269, 283, 283, 283, 283, 283, 283, 289, 289, "…", 805, 805, 805, 805, 805, 805, 829, 829, 859, 859, 859, 859, 859, 859, 866, 866, 903, 903, 903, 903, 903, 903]}, "(ζ, ζ, 0)": {"ζ = 0": [0, 0, 0, 134, 134, 134, 142, 142, 149, 149, 149, 153, 154, 154, 154, 162, 167, 167, 167, 173, 173, 173, 181, 181, 185, 185, 185, 190, 190, 204, 205, 205, 205, "…", 853, 853, 901, 904, 913, 913, 913, 927], "ζ = 1/4*": [52, 55, 93, 127, 132, 138, 141, 147, 147, 151, 151, 151, 152, 154, 159, 162, 163, "…", 901, 904, 909, 913, 913, 921], "ζ = 1/2*": [95, 95, 107, 107, 132, 132, 148, 148, 152, 152, 156, 156, 161, 161, 162, 162, 162, 162, 168, 168, 170, 170, 172, 172, 174, 174, 185, 185, 186, 186, "…", 857, 857, 864, 864, 903, 903, 909, 909, 913, 913]}, "(ζ, ζ, ζ)": {"ζ = 0": [0, 0, 0, 134, 134, 134, 142, 142, 149, 149, 149, 153, 154, 154, 154, 162, 167, 167, 167, 173, 173, 173, 181, 181, 185, 185, 185, 190, 190, 204, 205, 205, 205, "…", 853, 853, 901, 904, 913, 913, 913, 927], "ζ = 1/2*": [115, 115, 115, 115, 128, 128, 128, 128, 150, 150, 150, 150, 160, 160, 160, 160, 168, 168, 168, 168, 171, 171, 171, 171, 179, 179, 179, 179, 206, 206, 206, 206, 211, 211, 211, 211, 224, 224, 224, 224, 227, 227, 227, 227, 241, 241, 241, 241, 259, 259, 259, 259, 261, 261, 261, 261, 273, 273, 273, 273, "…", 817, 817, 817, 817, 830, 830, 830, 830, 842, 842, 842, 842, 888, 888, 888, 888, 912, 912, 912, 912], "ζ = 1": [133, 133, 133, 133, 133, 133, 133, 133, 135, 135, 135, 135, 143, 143, 162, 162, 162, 162, 167, 167, 167, 167, 167, 167, 184, 184, 184, 184, 210, 210, 210, 210, 210, 210, 221, 221, 221, 221, 221, 221, 242, 242, 242, 242, 242, 242, 255, 255, 257, 257, 257, 257, 269, 269, 269, 269, 269, 269, 283, 283, 283, 283, 283, 283, 289, 289, "…", 805, 805, 805, 805, 805, 805, 829, 829, 859, 859, 859, 859, 859, 859, 866, 866, 903, 903, 903, 903, 903, 903]}}, "density_of_states": {"bin_width_cm-1": 50, "percent_of_modes": [0, 1, 3, 9, 7, 9, 11, 9, 8, 8, 5, 6, 4, 0, 2, 8, 5, 2, 2]}, "mean_frequency_cm-1": 450, "mean_frequency_by_element_cm-1": {"Sc": 245, "Al": 470, "O": 493}, "debye_temperature_of_the_mean_frequency_K": 863, "widest_gap_cm-1": 50, "branch_groups": [{"branches": 192, "range_cm-1": [0, 687], "kinetic_energy_percent": {"O": 57, "Al": 25, "Sc": 19}}, {"branches": 48, "range_cm-1": [737, 927], "kinetic_energy_percent": {"O": 73, "Al": 26}}], "zero_point_energy_meV_per_atom": 83.7, "vibrational_free_energy_meV_per_atom": {"50 K": 84, "100 K": 83, "200 K": 78, "298 K": 67, "600 K": 1, "1000 K": -141}, "vibrational_entropy_J_per_K_mol_atoms": {"50 K": 0.3, "100 K": 2.1, "200 K": 7.9, "298 K": 13.8, "600 K": 27.7, "1000 K": 39.6}, "isochoric_heat_capacity_J_per_K_mol_atoms": {"50 K": 1.0, "100 K": 4.8, "200 K": 12.4, "298 K": 17.0, "600 K": 22.3, "1000 K": 23.9}, "isochoric_specific_heat_at_298_K_J_per_g_K": 0.735, "mean_on_site_force_constant_N_per_m": {"Sc": 198, "Al": 424, "O": 272}, "rms_displacement_along_one_axis_at_298_K_Å": {"Sc": 0.069, "Al": 0.058, "O": 0.069}, "rms_displacement_along_one_axis_at_0_K_Å": {"Sc": 0.043, "Al": 0.041, "O": 0.052}}, "structure": {"cell": {"a": 11.671}, "sites": [["Sc", "24c", 0.125, 0, 0.25], ["Al", "16a", 0, 0, 0], ["Al", "24d", 0.375, 0, 0.25], ["O", "96h", 0.0273, 0.0547, 0.6508]], "relaxed_in": "r²SCAN", "starting_structure": "a calculated one from the Alexandria database"}, "ground_state": {"method": "r²SCAN", "program": "dft", "energy_above_hull_meV_per_atom": 27, "magnetic_order": "none"}, "notes_on_the_results": {"notes": ["The optical frequencies at Γ are without the shift of the longitudinal modes, which takes none above the highest.", "The zone's boundary is listed only where a wave doubles the cell. The softest mode there has 40% of its kinetic energy on Sc, 34% on O and 26% on Al. Sc moves furthest."]}, "run_times": {"this_property": ["r²SCAN single point (80 atoms, 16 k-points): 51 s on 4 vCPUs (AMD EPYC).", "r²SCAN single point, 18 runs: from 26 s (80 atoms, 16 k-points) to 83 s (160 atoms, 2×2×2 k-mesh) on 16 vCPUs (AMD EPYC), summing to 13 min.", "r²SCAN DFPT permittivity and Born charges with their ground state (80 atoms, 3×3×3 k-mesh, further k-points of its own for the field's response): 52 s on 16 vCPUs (AMD EPYC).", "phonopy, phonon spectrum and thermal properties from given force constants (80 atoms): 11 s on 4 vCPUs (AMD EPYC).", "phonopy, phonon density of states from given force constants (80 atoms): 3 s on 4 vCPUs (AMD EPYC).", "phonopy, phonon dispersion from given force constants (80 atoms): 3 s on 4 vCPUs (AMD EPYC).", "Together these used 3.8 vCPU-hours."]}}